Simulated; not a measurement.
{"formula": "Ti5SiSb3", "space_group": "P6_3/mcm", "property": "electric field gradients and quadrupole couplings", "method": {"name": "r²SCAN", "program": "dft", "known_error": "In our tests on 74 crystals, 83 quadrupole couplings of various elements lay typically 10% from the measured ones, and within 25% four times in five, though small ones can be far off."}, "notes": ["The gradients are for atoms at rest. Vzz is the tensor's principal value of largest size. A coupling is the size of eQVzz/h, for the isotope's tabulated quadrupole moment Q (Stone, IAEA, INDC(NDS)-0833, 2021). A site's number counts its element's sites in the structure's order.", "Spin–orbit coupling is left out, which can move the gradients at and beside Sb. In our tests it moved some heavy elements' by next to nothing, and Bi's in Bi₂Se₃ by over half."], "caution": "Some of these results are doubtful; see the notes after them.", "values": {"sites": {"Ti1": {"Vzz_1e21_V_per_m2": -3.16, "asymmetry": 0.0, "isotope": "49Ti", "quadrupole_coupling_size_MHz": 18.9, "highest_NQR_line_MHz": 4.04}, "Ti2": {"Vzz_1e21_V_per_m2": -2.21, "asymmetry": 0.2, "isotope": "49Ti", "quadrupole_coupling_size_MHz": 13.2, "highest_NQR_line_MHz": 2.82}, "Si": {"Vzz_1e21_V_per_m2": 3.67, "asymmetry": 0.0}, "Sb": {"Vzz_1e21_V_per_m2": -10.3, "asymmetry": 0.66, "Vzz_axis": "at right angles to c", "isotope": "121Sb", "quadrupole_coupling_size_MHz": 135, "highest_NQR_line_MHz": 37.8}}}, "structure": {"cell": {"a": 8.185, "c": 5.476}, "sites": [["Ti", "4d", "1/3", "2/3", 0], ["Ti", "6g", 0.2606, 0, 0.25], ["Si", "2b", 0, 0, 0], ["Sb", "6g", 0.6057, 0, 0.25]], "relaxed_in": "r²SCAN", "starting_structure": "a guess, made by putting other elements into another crystal's structure, and relaxing or resizing it with learned potentials"}, "ground_state": {"method": "r²SCAN", "program": "dft", "energy_above_hull_meV_per_atom": 13, "magnetic_order": "none"}, "notes_on_the_results": {"notes": ["By Löwdin's projections, Sb's p orbital along the axis of Vzz holds 1.32 electrons, and the two across it 1.20 each on average. These counts move charge from anions to cations, so they compare only between sites with like neighbours, and to about 0.03 electron. In our tests an imbalance of under 0.2 electron followed the gradient poorly.", "At Ti1, Ti2 and Si, a coarser mesh of k-points may change the gradient by up to a quarter, or by 0.04 × 10²¹ V/m² where it is small."]}, "run_times": {"this_property": ["r²SCAN single point with electric field gradients (18 atoms, 768 k-points): 19 s on 16 vCPUs (AMD EPYC).", "r²SCAN single point with electric field gradients (18 atoms, 324 k-points): 29 s on 4 vCPUs (Intel Xeon).", "r²SCAN single point (18 atoms, 324 k-points): 40 s on 4 vCPUs (Intel Xeon).", "Together these used 9.7 vCPU-minutes."]}}